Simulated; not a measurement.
{"material": "Hf(0001) on HfSiO₄(100) (zircon structure)", "family": "metal films on ceramics with which they would react", "design": {"metal": "Hf(0001)", "substrate": "HfSiO4(100)"}, "interface": "Hf(0001) on HfSiO₄(100) (zircon structure)", "metal_structure": "hcp", "model": "A clean film on a clean face, at 0 K. It is strained to a common cell with at least six of its atoms to a layer, and never to a smaller one or a multiple of that, even where the two lattices match, so it usually meets the face at many different sites. The work of adhesion is the work to part them, or twice the metal's surface energy if that is less. The contact angle follows from it by the Young–Dupré equation.", "method": "r²SCAN+rVV10 with PAW at 450 eV, in the DFT code. The learned potential PET-MAD searched for the face's reconstruction and the film's placing, and DFT relaxed the lowest that it found, with the ceramic's lower half held and the film's outer layers rigid. There is no dipole correction. Each material's crystal and surface energy, and an insulator's band edges, were calculated once beforehand, and aren't among this design's timed runs.", "check_against_measurements": {"summary": "This method failed its check. On 45 pairs that would react, changes in the work of adhesion were 1.3 J/m² from those of liquid drops, mostly read at second hand, where 0.45 was allowed and predicting none gives 0.94. Under half of the large changes had the right sign. The drops' works were divided by 0.78, for temperature. A real drop lies on the products of its reaction, while this film lies on the unreacted crystal. The angle was not scored, and the height and any barrier are unchecked.", "properties": {}}, "work_of_adhesion_J_per_m2": 1.83, "work_to_part_J_per_m2": 1.83, "work_to_part_before_sides_relax_J_per_m2": 2.68, "work_to_part_by_PET_MAD_J_per_m2": 1.44, "given_back_as_sides_relax_J_per_m2": {"film": 0.1, "ceramic": 0.75}, "contact_angle_degrees": 99, "metal_surface_energy_J_per_m2": 2.17, "ceramic_surface_energy_mean_of_both_faces_J_per_m2": 1.37, "first_layer_above_highest_ceramic_atom_angstrom": 1.57, "first_layer_to_nearest_ceramic_atom": {"Hf–O": {"least_angstrom": 2.05, "mean_angstrom": 2.64, "film_atoms": 13, "film_atoms_near_the_least": 6, "near_means_within_angstrom": 0.35}, "Hf–Hf": {"least_angstrom": 3.36, "mean_angstrom": 3.51, "film_atoms": 13, "film_atoms_near_the_least": 12, "near_means_within_angstrom": 0.35}, "Hf–Si": {"least_angstrom": 3.31, "mean_angstrom": 3.63, "film_atoms": 13, "film_atoms_near_the_least": 8, "near_means_within_angstrom": 0.35}}, "in_the_top_angstrom_of_a_cell_of_the_bare_face": "2 O", "area_angstrom2": 117.5, "film_principal_strains": [0.0524, -0.023], "angle_as_laid_between_film_shortest_in_plane_bond_and_face_shortest_repeat_degrees": 8.9, "k_mesh": [3, 2, 1], "electron_barrier_with_HSE06_edges_eV": 2.23, "ceramic_HSE06_gap_on_its_mesh_eV": 7.3, "barrier_range_over_the_middle_atoms_eV": 0.6, "barrier_definition": "The bulk's HSE06 conduction edge, lined up on the electrostatic potential at the slab's middle atoms, less the slab's r²SCAN+rVV10 Fermi level. The range is the span of those atoms' line-ups. That span is between single sites of a thin, relaxed slab, and isn't the mean's error. In 173 test designs the innermost atoms alone moved the mean by at most about 0.25 eV.", "bulk_HSE06_and_r2SCAN_edges_seconds_on_16_CPUs": 36, "structure_relaxed_by_PET_MAD": {"cell_angstrom": [[5.964, 6.567, 0.0], [-11.928, 6.567, 0.0], [0.0, 0.0, 29.435]], "elements": ["O", "O", "O", "O", "O", "O", "Hf", "Hf", "Hf", "Si", "Si", "Si", "O", "O", "O", "O", "O", "O", "Hf", "Hf", "Hf", "Si", "Si", "Si", "O", "O", "O", "O", "O", "O", "O", "O", "O", "O", "O", "O", "O", "O", "O", "O", "O", "O", "Hf", "Hf", "Hf", "Si", "Si", "Si", "O", "O", "O", "O", "O", "O", "Hf", "Hf", "Hf", "Si", "Si", "Si", "O", "O", "O", "O", "O", "O", "O", "O", "O", "O", "O", "O", "O", "O", "O", "O", "O", "O", "Hf", "Hf", "Hf", "O", "O", "O", "Si", "Si", "Si", "O", "O", "O", "Hf", "Hf", "Hf", "Si", "Si", "Si", "O", "O", "O", "O", "O", "O", "O", "O", "O", "O", "O", "O", "Hf", "Hf", "Hf", "Hf", "Hf", "Hf", "Hf", "Hf", "Hf", "Hf", "Hf", "Hf", "Hf", "Hf", "Hf", "Hf", "Hf", "Hf", "Hf", "Hf", "Hf", "Hf", "Hf", "Hf", "Hf", "Hf", "Hf", "Hf", "Hf", "Hf", "Hf", "Hf", "Hf", "Hf", "Hf", "Hf", "Hf", "Hf", "Hf", "Hf", "Hf", "Hf", "Hf", "Hf", "Hf", "Hf", "Hf", "Hf", "Hf", "Hf", "Hf", "Hf"], "positions_angstrom": [[-3.484, 8.208, 5.5], [-9.448, 8.208, 5.5], [2.48, 8.208, 5.5], [-8.445, 4.925, 5.5], [3.483, 4.925, 5.5], [-2.481, 4.925, 5.5], [-6.773, 4.925, 6.723], [-6.773, 11.491, 6.723], [-0.808, 4.925, 6.723], [-2.275, 8.208, 6.557], [-8.239, 8.208, 6.557], [-2.275, 1.642, 6.557], [-1.126, 9.391, 6.553], [-7.09, 9.391, 6.553], [-1.126, 2.825, 6.553], [-1.126, 7.025, 6.553], [-7.09, 7.025, 6.553], [4.838, 7.025, 6.553], [-5.156, 8.208, 6.723], [0.808, 1.642, 6.723], [0.808, 8.208, 6.723], [-3.69, 11.491, 6.557], [2.274, 4.925, 6.557], [-3.69, 4.925, 6.557], [-10.803, 6.108, 6.553], [1.126, 6.108, 6.553], [-4.838, 6.108, 6.553], [-4.839, 10.308, 6.553], [1.126, 3.742, 6.553], [-4.839, 3.742, 6.553], [-3.259, 8.208, 7.901], [-9.224, 8.208, 7.901], [2.705, 8.208, 7.901], [-8.669, 4.925, 7.901], [3.259, 4.925, 7.901], [-2.705, 4.925, 7.901], [-6.311, 4.925, 8.747], [-6.311, 11.492, 8.747], [-0.346, 4.925, 8.747], [-5.618, 8.208, 8.747], [0.346, 1.642, 8.747], [0.346, 8.208, 8.747], [-3.728, 8.208, 9.956], [-9.692, 8.208, 9.956], [2.237, 8.208, 9.956], [-5.218, 11.492, 9.956], [0.746, 4.925, 9.956], [-5.218, 4.925, 9.956], [-10.108, 6.139, 9.956], [1.82, 6.139, 9.956], [-4.144, 6.139, 9.956], [-4.144, 10.277, 9.956], [1.82, 3.711, 9.956], [-4.144, 3.711, 9.956], [-8.201, 4.925, 9.956], [3.728, 4.925, 9.956], [-2.236, 4.925, 9.956], [-0.745, 8.208, 9.956], [-6.71, 8.208, 9.956], [-0.745, 1.642, 9.956], [-1.82, 9.423, 9.956], [-7.784, 9.423, 9.956], [-1.82, 2.856, 9.956], [-1.82, 6.994, 9.956], [-7.784, 6.994, 9.956], [4.144, 6.994, 9.956], [-6.276, 4.942, 11.199], [-6.234, 11.512, 11.226], [-0.313, 4.923, 11.2], [-5.656, 8.179, 11.199], [0.311, 1.653, 11.204], [0.32, 8.198, 11.189], [-3.358, 8.204, 12.284], [-9.279, 8.115, 12.067], [2.656, 8.265, 12.044], [-8.659, 5.011, 12.065], [3.329, 4.914, 12.041], [-2.651, 4.899, 12.04], [-6.712, 4.9, 13.246], [-6.73, 11.502, 13.269], [-0.746, 4.922, 13.252], [-1.126, 9.431, 13.143], [-7.132, 9.415, 13.208], [-1.15, 2.836, 13.386], [-2.174, 8.228, 13.376], [-8.218, 8.221, 13.266], [-2.226, 1.628, 13.237], [-1.119, 7.003, 13.318], [-7.173, 6.988, 13.524], [4.817, 6.995, 13.157], [-5.294, 8.215, 13.244], [0.746, 1.652, 13.261], [0.771, 8.21, 13.232], [-3.734, 11.479, 13.294], [2.238, 4.926, 13.226], [-3.74, 4.952, 13.229], [-10.748, 6.133, 13.603], [1.16, 6.125, 13.256], [-4.806, 6.17, 13.214], [-4.802, 10.261, 13.28], [1.173, 3.708, 13.218], [-4.807, 3.737, 13.356], [-2.764, 8.299, 14.923], [-9.265, 8.301, 14.49], [2.652, 8.142, 14.443], [-8.574, 4.845, 14.479], [3.306, 4.96, 14.455], [-2.649, 4.994, 14.426], [-5.286, 18.303, 16.532], [-6.509, 15.353, 16.505], [-1.953, 18.617, 16.396], [-6.903, 20.867, 16.356], [-8.238, 17.837, 16.424], [-3.906, 21.274, 16.422], [-10.233, 20.427, 16.378], [-11.603, 17.297, 16.495], [-11.92, 22.909, 16.455], [-13.212, 19.826, 16.123], [-8.784, 23.355, 16.267], [-15.467, 22.212, 16.417], [-16.958, 19.303, 16.271], [-5.259, 20.199, 18.91], [-6.611, 17.125, 18.949], [-2.045, 20.645, 18.818], [-7.075, 22.713, 18.826], [-8.41, 19.731, 18.779], [-9.803, 16.666, 18.847], [-10.207, 22.251, 18.828], [-11.648, 19.25, 18.818], [-12.105, 24.74, 18.897], [-13.493, 21.675, 18.731], [-14.822, 18.737, 18.632], [-3.403, 17.624, 18.86], [-16.728, 21.142, 18.902], [-5.19, 18.285, 21.421], [-6.567, 15.254, 21.421], [-1.979, 18.79, 21.421], [-7.026, 20.81, 21.421], [-8.402, 17.78, 21.421], [-3.814, 21.316, 21.421], [-10.237, 20.305, 21.421], [-11.613, 17.274, 21.421], [-12.072, 22.831, 21.421], [-13.448, 19.8, 21.421], [-8.861, 23.336, 21.421], [-15.284, 22.326, 21.421], [-16.66, 19.295, 21.421], [-5.343, 20.137, 23.935], [-6.72, 17.106, 23.935], [-2.132, 20.642, 23.935], [-7.178, 22.662, 23.935], [-8.555, 19.632, 23.935], [-9.931, 16.601, 23.935], [-10.39, 22.157, 23.935], [-11.766, 19.127, 23.935], [-12.225, 24.683, 23.935], [-13.601, 21.652, 23.935], [-14.978, 18.622, 23.935], [-3.508, 17.611, 23.935], [-16.813, 21.147, 23.935]]}, "structure_relaxed_by_DFT": {"cell_angstrom": [[5.964, 6.567, 0.0], [-11.928, 6.567, 0.0], [0.0, 0.0, 29.435]], "elements": ["O", "O", "O", "O", "O", "O", "Hf", "Hf", "Hf", "Si", "Si", "Si", "O", "O", "O", "O", "O", "O", "Hf", "Hf", "Hf", "Si", "Si", "Si", "O", "O", "O", "O", "O", "O", "O", "O", "O", "O", "O", "O", "O", "O", "O", "O", "O", "O", "Hf", "Hf", "Hf", "Si", "Si", "Si", "O", "O", "O", "O", "O", "O", "Hf", "Hf", "Hf", "Si", "Si", "Si", "O", "O", "O", "O", "O", "O", "O", "O", "O", "O", "O", "O", "O", "O", "O", "O", "O", "O", "Hf", "Hf", "Hf", "O", "O", "O", "Si", "Si", "Si", "O", "O", "O", "Hf", "Hf", "Hf", "Si", "Si", "Si", "O", "O", "O", "O", "O", "O", "O", "O", "O", "O", "O", "O", "Hf", "Hf", "Hf", "Hf", "Hf", "Hf", "Hf", "Hf", "Hf", "Hf", "Hf", "Hf", "Hf", "Hf", "Hf", "Hf", "Hf", "Hf", "Hf", "Hf", "Hf", "Hf", "Hf", "Hf", "Hf", "Hf", "Hf", "Hf", "Hf", "Hf", "Hf", "Hf", "Hf", "Hf", "Hf", "Hf", "Hf", "Hf", "Hf", "Hf", "Hf", "Hf", "Hf", "Hf", "Hf", "Hf", "Hf", "Hf", "Hf", "Hf", "Hf", "Hf"], "positions_angstrom": [[-3.484, 8.208, 5.5], [-9.448, 8.208, 5.5], [2.48, 8.208, 5.5], [-8.445, 4.925, 5.5], [3.483, 4.925, 5.5], [-2.481, 4.925, 5.5], [-6.773, 4.925, 6.723], [-6.773, 11.491, 6.723], [-0.808, 4.925, 6.723], [-2.275, 8.208, 6.557], [-8.239, 8.208, 6.557], [-2.275, 1.642, 6.557], [-1.126, 9.391, 6.553], [-7.09, 9.391, 6.553], [-1.126, 2.825, 6.553], [-1.126, 7.025, 6.553], [-7.09, 7.025, 6.553], [4.838, 7.025, 6.553], [-5.156, 8.208, 6.723], [0.808, 1.642, 6.723], [0.808, 8.208, 6.723], [-3.69, 11.491, 6.557], [2.274, 4.925, 6.557], [-3.69, 4.925, 6.557], [-10.803, 6.108, 6.553], [1.126, 6.108, 6.553], [-4.838, 6.108, 6.553], [-4.839, 10.308, 6.553], [1.126, 3.742, 6.553], [-4.839, 3.742, 6.553], [-3.259, 8.208, 7.901], [-9.224, 8.208, 7.901], [2.705, 8.208, 7.901], [-8.669, 4.925, 7.901], [3.259, 4.925, 7.901], [-2.705, 4.925, 7.901], [-6.311, 4.925, 8.747], [-6.311, 11.492, 8.747], [-0.346, 4.925, 8.747], [-5.618, 8.208, 8.747], [0.346, 1.642, 8.747], [0.346, 8.208, 8.747], [-3.728, 8.208, 9.956], [-9.692, 8.208, 9.956], [2.237, 8.208, 9.956], [-5.218, 11.492, 9.956], [0.746, 4.925, 9.956], [-5.218, 4.925, 9.956], [-10.108, 6.139, 9.956], [1.82, 6.139, 9.956], [-4.144, 6.139, 9.956], [-4.144, 10.277, 9.956], [1.82, 3.711, 9.956], [-4.144, 3.711, 9.956], [-8.201, 4.925, 9.956], [3.728, 4.925, 9.956], [-2.236, 4.925, 9.956], [-0.745, 8.208, 9.956], [-6.71, 8.208, 9.956], [-0.745, 1.642, 9.956], [-1.82, 9.423, 9.956], [-7.784, 9.423, 9.956], [-1.82, 2.856, 9.956], [-1.82, 6.994, 9.956], [-7.784, 6.994, 9.956], [4.144, 6.994, 9.956], [-6.281, 4.954, 11.175], [-6.263, 11.508, 11.185], [-0.327, 4.927, 11.172], [-5.644, 8.186, 11.168], [0.328, 1.64, 11.175], [0.334, 8.206, 11.161], [-3.349, 8.214, 12.166], [-9.278, 8.162, 12.031], [2.649, 8.261, 12.014], [-8.636, 5.001, 12.014], [3.331, 4.919, 12.006], [-2.652, 4.906, 12.005], [-6.71, 4.902, 13.257], [-6.723, 11.508, 13.27], [-0.742, 4.93, 13.292], [-1.14, 9.443, 13.098], [-7.121, 9.426, 13.186], [-1.15, 2.842, 13.306], [-2.182, 8.228, 13.284], [-8.202, 8.221, 13.22], [-2.227, 1.635, 13.205], [-1.138, 7.001, 13.214], [-7.15, 6.988, 13.354], [4.789, 6.982, 13.116], [-5.269, 8.236, 13.242], [0.744, 1.662, 13.3], [0.767, 8.218, 13.247], [-3.732, 11.482, 13.226], [2.24, 4.927, 13.19], [-3.738, 4.957, 13.192], [-10.746, 6.139, 13.453], [1.174, 6.138, 13.21], [-4.762, 6.208, 13.213], [-4.788, 10.261, 13.157], [1.188, 3.705, 13.158], [-4.816, 3.751, 13.28], [-2.87, 8.281, 14.784], [-9.229, 8.237, 14.472], [2.651, 8.188, 14.419], [-8.594, 4.842, 14.43], [3.306, 4.933, 14.43], [-2.664, 4.957, 14.402], [-5.281, 18.264, 16.49], [-6.492, 15.312, 16.477], [-1.96, 18.657, 16.349], [-6.952, 20.778, 16.315], [-8.203, 17.843, 16.391], [-3.937, 21.241, 16.393], [-10.24, 20.361, 16.31], [-11.604, 17.266, 16.442], [-11.96, 22.885, 16.445], [-13.275, 19.728, 16.145], [-8.889, 23.331, 16.189], [-15.455, 22.249, 16.355], [-16.919, 19.25, 16.251], [-5.295, 20.156, 18.817], [-6.598, 17.089, 18.867], [-2.066, 20.607, 18.736], [-7.1, 22.663, 18.71], [-8.451, 19.685, 18.732], [-9.776, 16.636, 18.736], [-10.21, 22.184, 18.745], [-11.64, 19.22, 18.721], [-12.089, 24.714, 18.804], [-13.534, 21.606, 18.646], [-14.821, 18.655, 18.567], [-3.377, 17.614, 18.76], [-16.716, 21.092, 18.798], [-5.219, 18.267, 21.32], [-6.596, 15.236, 21.32], [-2.008, 18.772, 21.32], [-7.054, 20.792, 21.32], [-8.431, 17.762, 21.32], [-3.843, 21.298, 21.32], [-10.266, 20.287, 21.32], [-11.642, 17.256, 21.32], [-12.101, 22.813, 21.32], [-13.477, 19.782, 21.32], [-8.89, 23.318, 21.32], [-15.312, 22.308, 21.32], [-16.689, 19.277, 21.32], [-5.372, 20.119, 23.833], [-6.749, 17.088, 23.833], [-2.161, 20.624, 23.833], [-7.208, 22.644, 23.833], [-8.584, 19.614, 23.833], [-9.96, 16.583, 23.833], [-10.419, 22.139, 23.833], [-11.795, 19.109, 23.833], [-12.254, 24.665, 23.833], [-13.63, 21.634, 23.833], [-15.007, 18.604, 23.833], [-3.537, 17.593, 23.833], [-16.842, 21.129, 23.833]]}, "notes_on_the_results": {"warnings": ["The ceramic's top, from which the height is taken, is at its highest O, and 0.37 Å above the bare face's. Of the atoms in its outer 1 Å, 1 of 7 O has risen by 0.37 Å. The rest have kept their heights within 0.1 Å.", "By PET-MAD's energies of known phases, these two would react, by 0.50 eV an atom. This is their contact before any new phase has grown."]}, "run_times": ["search of a film's placings with PET-MAD (160 atoms): 159 s on 16 vCPUs (AMD EPYC).", "r²SCAN+rVV10 relaxation of a slab, 5 runs (52 to 160 atoms): 43 to 822 s each on 16 vCPUs (AMD EPYC, Intel Xeon).", "r²SCAN+rVV10 levels of a slab (160 atoms): 217 s on 16 vCPUs (Intel Xeon)."]}